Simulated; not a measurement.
{"formula": "ScZr2Fe9", "space_group": "R-3m", "property": "Bader charges", "method": {"name": "r²SCAN, with Bader's analysis of the density", "program": "our DFT code", "known_error": "In our tests on over 100 crystals, our DFT code's and VASP's mean charges of an element differed by 0.01 e in the median, and by about 0.3 e at most, in perchlorates, where our DFT code's match a calculation with all the electrons."}, "notes": ["Sites are numbered by element in the order of the structure's list, and are given only where an element's atoms differ by 0.05 e or more.", "A Bader charge is not an oxidation state: in a salt it's usually smaller, and in an alloy it also counts how the atoms share the space.", "Our own script averages the atoms' charges, and gives any maximum of the density on a bond between two like atoms of a non-metal or metalloid to those atoms.", "Electrons between the atoms, as in an electride, count as an atom's unless the density has a maximum there.", "The remaining notes are on the crystal's structure and ground state.", "r²SCAN puts the magnetic metals Cr, Fe and Co too low in energy beside many of their compounds, so one that has been made can seem unstable, most of all where that element is among its competing phases.", "r²SCAN can give a metal moments that are too large, or that the real one lacks, and can choose the wrong order."], "values": {"mean_charges_e": {"Sc": 1.59, "Zr": 1.37, "Fe": -0.48}, "charges_of_unlike_sites_e": {"Fe1": -0.62, "Fe2": -0.34, "Fe3": -0.5}, "mean_basin_volumes_Å3": {"Sc": 11.3, "Zr": 14.5, "Fe": 14.6}}, "structure": {"cell": {"a": 4.98, "c": 23.971}, "sites": [["Sc", "3a", 0, 0, 0], ["Zr", "6c", 0, 0, 0.1418], ["Fe", "3b", 0, 0, 0.5], ["Fe", "6c", 0, 0, 0.3329], ["Fe", "18h", 0.166, 0.834, 0.2503]], "relaxed_in": "r²SCAN", "starting_structure": "a calculated one from the Alexandria database"}, "ground_state": {"method": "r²SCAN", "program": "our DFT code", "energy_above_hull_meV_per_atom": 40, "magnetic_order": "ferrimagnetic"}, "run_times": {"this_property": ["Our DFT code, r²SCAN single point with Bader charges (12 atoms, 500 k-points, spin-polarised): 35 s on 16 vCPUs (AMD EPYC)."]}}